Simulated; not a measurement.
{"material": "amorphous Sc₀.₉Ta₀.₁O₁.₆ on 4H-SiC", "family": "amorphous insulators on GaN and silicon carbide", "design": {"channel": "4H-SiC", "host": "Sc", "guest": "Ta", "share": 0.1, "nitrogen": 0}, "what": "one periodic stack of amorphous Sc₀.₉Ta₀.₁O₁.₆ and 4H-SiC(0001), with two interfaces", "formula": "Sc34Ta4C120H24O73Si120", "method": "Quenched from the melt with the learned potential PET-MAD, and partly relaxed in r²SCAN with the channel's inner planes held. The barriers use this stack's line-up, HSE06 edges for the channel, and dielectric-dependent PBE0 edges for the vibrating glass. The channel is two mirrored halves, whose backs are capped with hydrogen and face each other across a gap.", "check_against_measurements": {"summary": "Barriers for holes were compared with 18 photoemission values from three groups, mostly of simple oxides on GaN. A change of insulator within one group's values was 0.63 eV off, against 1.03 eV for predicting no change, but among the metal oxides alone it was hardly better than predicting no change. Barriers for electrons failed the same check (1.6 eV off, no better than no change), and oxynitrides, the interface's own dipole and the other properties are unchecked.", "properties": {"barrier for holes": {"bar": "missed, with an error in a change of 0.63 eV, where 0.5 was allowed and predicting no change gives 1.03", "least_change_taken_as_resolved": "0.65 eV"}}, "failed": {"barrier for electrons": "an error in a change of 1.63 eV, against a bar of 0.50 and 1.60 for predicting no change"}}, "known_limit": "Against 12 measured cases on GaN and SiC, ten of this method's conduction edges were within about 0.8 eV, as often high as low. MgO's was about 3 eV too low, and that of an oxide of Al and Ti 1.5 eV too high. So a change in the barrier for electrons between insulators was no better than predicting none.", "caveats": ["By our own rule, a cell is partly crystallised if its cations' strongest Bragg peak is over half a perfect crystal's. Glassy ones have 0.15 to 0.4 of it, and some lie between.", "The hybrid's gaps of these glasses can miss those of real films by about 2 eV either way. Silica's is 9.9 eV against a measured 8.9 (Afanas'ev and Stesmans, 2000), and MgO's barriers on GaN are 2.3 eV for holes and 0.1 for electrons, against a measured 1.2 and 2.8 (Supardan and colleagues, 2019)."], "caution": "Some of these results are doubtful; see the notes after them.", "quench_ps": 13.8, "partly_crystallised": false, "strongest_bragg_peak_of_the_cations": 0.319, "barriers_ev": {"electrons": 0.29, "holes": 2.325}, "r2scan_gap_at_one_k_point_ev": 2.649, "largest_force_left_ev_angstrom": 0.102, "structure_from_learned_potential": {"lattice_angstrom": [[9.228, 5.328, 0.0], [-9.228, 5.328, 0.0], [0.0, 0.0, 43.68]], "sites_fractional": [["Si", 0.0015, 0.5025, 0.627], ["Si", 0.1661, 0.8333, 0.6274], ["Si", 0.0001, 0.9981, 0.6285], ["Si", 0.1676, 0.3363, 0.6292], ["Si", 0.3358, 0.6685, 0.6286], ["Si", 0.3336, 0.1695, 0.6287], ["Si", 0.5017, 0.5001, 0.6278], ["Si", 0.672, 0.8385, 0.628], ["Si", 0.5007, 0.9991, 0.6275], ["Si", 0.6652, 0.3312, 0.6261], ["Si", 0.8326, 0.6654, 0.6264], ["Si", 0.8363, 0.1696, 0.6274], ["C", 0.1694, 0.669, 0.6132], ["C", 0.3344, 0.0021, 0.614], ["C", 0.1663, 0.1672, 0.6146], ["C", 0.3347, 0.5008, 0.6139], ["C", 0.5027, 0.8347, 0.6134], ["C", 0.499, 0.3329, 0.6128], ["C", 0.6669, 0.6684, 0.6135], ["C", 0.8373, 0.0031, 0.6132], ["C", 0.6673, 0.1652, 0.6131], ["C", 0.8325, 0.4991, 0.6125], ["C", 0.9998, 0.8331, 0.613], ["C", 0.0019, 0.335, 0.6133], ["Si", 0.1674, 0.6672, 0.57], ["Si", 0.3336, 0.0005, 0.5702], ["Si", 0.1664, 0.1668, 0.5705], ["Si", 0.3334, 0.5001, 0.5704], ["Si", 0.5004, 0.8335, 0.5701], ["Si", 0.4992, 0.333, 0.5697], ["Si", 0.6662, 0.667, 0.57], ["Si", 0.8342, 0.0006, 0.57], ["Si", 0.6667, 0.166, 0.5697], ["Si", 0.8332, 0.4999, 0.5695], ["Si", 0.9999, 0.8334, 0.5698], ["Si", 0.0006, 0.3335, 0.57], ["C", 0.1667, 0.5, 0.5555], ["C", 0.3333, 0.8333, 0.5555], ["C", 0.1667, 1.0, 0.5555], ["C", 0.3333, 0.3333, 0.5555], ["C", 0.5, 0.6667, 0.5555], ["C", 0.5, 0.1667, 0.5555], ["C", 0.6667, 0.5, 0.5555], ["C", 0.8333, 0.8333, 0.5555], ["C", 0.6667, 1.0, 0.5555], ["C", 0.8333, 0.3333, 0.5555], ["C", 0.0, 0.6667, 0.5555], ["C", 0.0, 0.1667, 0.5555], ["Si", 0.1667, 0.5, 0.5121], ["Si", 0.3333, 0.8333, 0.5121], ["Si", 0.1667, 1.0, 0.5121], ["Si", 0.3333, 0.3333, 0.5121], ["Si", 0.5, 0.6667, 0.5121], ["Si", 0.5, 0.1667, 0.5121], ["Si", 0.6667, 0.5, 0.5121], ["Si", 0.8333, 0.8333, 0.5121], ["Si", 0.6667, 1.0, 0.5121], ["Si", 0.8333, 0.3333, 0.5121], ["Si", 0.0, 0.6667, 0.5121], ["Si", 0.0, 0.1667, 0.5121], ["C", 0.1667, 0.6667, 0.4977], ["C", 0.3333, 0.0, 0.4977], ["C", 0.1667, 0.1667, 0.4977], ["C", 0.3333, 0.5, 0.4977], ["C", 0.5, 0.8333, 0.4977], ["C", 0.5, 0.3333, 0.4977], ["C", 0.6667, 0.6667, 0.4977], ["C", 0.8333, 0.0, 0.4977], ["C", 0.6667, 0.1667, 0.4977], ["C", 0.8333, 0.5, 0.4977], ["C", 0.0, 0.8333, 0.4977], ["C", 0.0, 0.3333, 0.4977], ["Si", 0.1667, 0.6667, 0.4544], ["Si", 0.3333, 0.0, 0.4544], ["Si", 0.1667, 0.1667, 0.4544], ["Si", 0.3333, 0.5, 0.4544], ["Si", 0.5, 0.8333, 0.4544], ["Si", 0.5, 0.3333, 0.4544], ["Si", 0.6667, 0.6667, 0.4544], ["Si", 0.8333, 0.0, 0.4544], ["Si", 0.6667, 0.1667, 0.4544], ["Si", 0.8333, 0.5, 0.4544], ["Si", 0.0, 0.8333, 0.4544], ["Si", 0.0, 0.3333, 0.4544], ["C", 1.0, 0.5, 0.4402], ["C", 0.1667, 0.8333, 0.4402], ["C", 0.0, 0.0, 0.4402], ["C", 0.1667, 0.3333, 0.4402], ["C", 0.3333, 0.6667, 0.4402], ["C", 0.3333, 0.1667, 0.4402], ["C", 0.5, 0.5, 0.4402], ["C", 0.6667, 0.8333, 0.4402], ["C", 0.5, 1.0, 0.4402], ["C", 0.6667, 0.3333, 0.4402], ["C", 0.8333, 0.6667, 0.4402], ["C", 0.8333, 0.1667, 0.4402], ["Si", 1.0, 0.5, 0.3968], ["Si", 0.1667, 0.8333, 0.3968], ["Si", 0.0, 0.0, 0.3968], ["Si", 0.1667, 0.3333, 0.3968], ["Si", 0.3333, 0.6667, 0.3968], ["Si", 0.3333, 0.1667, 0.3968], ["Si", 0.5, 0.5, 0.3968], ["Si", 0.6667, 0.8333, 0.3968], ["Si", 0.5, 1.0, 0.3968], ["Si", 0.6667, 0.3333, 0.3968], ["Si", 0.8333, 0.6667, 0.3968], ["Si", 0.8333, 0.1667, 0.3968], ["C", 0.1667, 0.6667, 0.3824], ["C", 0.3333, 0.0, 0.3824], ["C", 0.1667, 0.1667, 0.3824], ["C", 0.3333, 0.5, 0.3824], ["C", 0.5, 0.8333, 0.3824], ["C", 0.5, 0.3333, 0.3824], ["C", 0.6667, 0.6667, 0.3824], ["C", 0.8333, 0.0, 0.3824], ["C", 0.6667, 0.1667, 0.3824], ["C", 0.8333, 0.5, 0.3824], ["C", 0.0, 0.8333, 0.3824], ["C", 0.0, 0.3333, 0.3824], ["H", 0.1667, 0.6667, 0.3579], ["H", 0.3333, 0.0, 0.3579], ["H", 0.1667, 0.1667, 0.3579], ["H", 0.3333, 0.5, 0.3579], ["H", 0.5, 0.8333, 0.3579], ["H", 0.5, 0.3333, 0.3579], ["H", 0.6667, 0.6667, 0.3579], ["H", 0.8333, 0.0, 0.3579], ["H", 0.6667, 0.1667, 0.3579], ["H", 0.8333, 0.5, 0.3579], ["H", 0.0, 0.8333, 0.3579], ["H", 0.0, 0.3333, 0.3579], ["Si", 0.0001, 0.5058, 0.9994], ["Si", 0.1664, 0.8404, 0.0001], ["Si", 0.9967, 0.0061, 0.9992], ["Si", 0.1636, 0.3385, 0.9979], ["Si", 0.3331, 0.6727, 0.9989], ["Si", 0.3317, 0.1714, 0.9994], ["Si", 0.4997, 0.504, 0.0001], ["Si", 0.6651, 0.8379, 0.9995], ["Si", 0.4995, 0.0054, 0.9995], ["Si", 0.6656, 0.3361, 0.0019], ["Si", 0.8306, 0.6729, 0.9996], ["Si", 0.8318, 0.1715, 0.9991], ["C", 0.1663, 0.6722, 0.0139], ["C", 0.3324, 0.0047, 0.0143], ["C", 0.1643, 0.172, 0.0133], ["C", 0.3311, 0.5037, 0.0131], ["C", 0.4986, 0.8372, 0.0139], ["C", 0.4987, 0.3364, 0.0145], ["C", 0.6655, 0.6706, 0.0145], ["C", 0.8319, 0.0046, 0.0141], ["C", 0.6661, 0.1698, 0.0146], ["C", 0.8333, 0.5058, 0.0138], ["C", 0.9986, 0.839, 0.0137], ["C", 0.999, 0.3386, 0.0137], ["Si", 0.1669, 0.6677, 0.0573], ["Si", 0.3331, 0.0007, 0.0575], ["Si", 0.166, 0.1677, 0.057], ["Si", 0.3326, 0.5005, 0.057], ["Si", 0.4996, 0.8337, 0.0572], ["Si", 0.4995, 0.3335, 0.0577], ["Si", 0.6666, 0.6674, 0.0575], ["Si", 0.8333, 0.0009, 0.0573], ["Si", 0.6666, 0.1667, 0.0577], ["Si", 0.8336, 0.5012, 0.0575], ["Si", 0.9998, 0.8346, 0.0573], ["Si", 0.0001, 0.3342, 0.0571], ["C", 0.1667, 0.5, 0.0719], ["C", 0.3333, 0.8333, 0.0719], ["C", 0.1667, 1.0, 0.0719], ["C", 0.3333, 0.3333, 0.0719], ["C", 0.5, 0.6667, 0.0719], ["C", 0.5, 0.1667, 0.0719], ["C", 0.6667, 0.5, 0.0719], ["C", 0.8333, 0.8333, 0.0719], ["C", 0.6667, 1.0, 0.0719], ["C", 0.8333, 0.3333, 0.0719], ["C", 0.0, 0.6667, 0.0719], ["C", 0.0, 0.1667, 0.0719], ["Si", 0.1667, 0.5, 0.1153], ["Si", 0.3333, 0.8333, 0.1153], ["Si", 0.1667, 1.0, 0.1153], ["Si", 0.3333, 0.3333, 0.1153], ["Si", 0.5, 0.6667, 0.1153], ["Si", 0.5, 0.1667, 0.1153], ["Si", 0.6667, 0.5, 0.1153], ["Si", 0.8333, 0.8333, 0.1153], ["Si", 0.6667, 1.0, 0.1153], ["Si", 0.8333, 0.3333, 0.1153], ["Si", 0.0, 0.6667, 0.1153], ["Si", 0.0, 0.1667, 0.1153], ["C", 0.1667, 0.6667, 0.1297], ["C", 0.3333, 0.0, 0.1297], ["C", 0.1667, 0.1667, 0.1297], ["C", 0.3333, 0.5, 0.1297], ["C", 0.5, 0.8333, 0.1297], ["C", 0.5, 0.3333, 0.1297], ["C", 0.6667, 0.6667, 0.1297], ["C", 0.8333, 0.0, 0.1297], ["C", 0.6667, 0.1667, 0.1297], ["C", 0.8333, 0.5, 0.1297], ["C", 0.0, 0.8333, 0.1297], ["C", 0.0, 0.3333, 0.1297], ["Si", 0.1667, 0.6667, 0.1729], ["Si", 0.3333, 0.0, 0.1729], ["Si", 0.1667, 0.1667, 0.1729], ["Si", 0.3333, 0.5, 0.1729], ["Si", 0.5, 0.8333, 0.1729], ["Si", 0.5, 0.3333, 0.1729], ["Si", 0.6667, 0.6667, 0.1729], ["Si", 0.8333, 0.0, 0.1729], ["Si", 0.6667, 0.1667, 0.1729], ["Si", 0.8333, 0.5, 0.1729], ["Si", 0.0, 0.8333, 0.1729], ["Si", 0.0, 0.3333, 0.1729], ["C", 1.0, 0.5, 0.1872], ["C", 0.1667, 0.8333, 0.1872], ["C", 0.0, 0.0, 0.1872], ["C", 0.1667, 0.3333, 0.1872], ["C", 0.3333, 0.6667, 0.1872], ["C", 0.3333, 0.1667, 0.1872], ["C", 0.5, 0.5, 0.1872], ["C", 0.6667, 0.8333, 0.1872], ["C", 0.5, 1.0, 0.1872], ["C", 0.6667, 0.3333, 0.1872], ["C", 0.8333, 0.6667, 0.1872], ["C", 0.8333, 0.1667, 0.1872], ["Si", 1.0, 0.5, 0.2306], ["Si", 0.1667, 0.8333, 0.2306], ["Si", 0.0, 0.0, 0.2306], ["Si", 0.1667, 0.3333, 0.2306], ["Si", 0.3333, 0.6667, 0.2306], ["Si", 0.3333, 0.1667, 0.2306], ["Si", 0.5, 0.5, 0.2306], ["Si", 0.6667, 0.8333, 0.2306], ["Si", 0.5, 1.0, 0.2306], ["Si", 0.6667, 0.3333, 0.2306], ["Si", 0.8333, 0.6667, 0.2306], ["Si", 0.8333, 0.1667, 0.2306], ["C", 0.1667, 0.6667, 0.245], ["C", 0.3333, 0.0, 0.245], ["C", 0.1667, 0.1667, 0.245], ["C", 0.3333, 0.5, 0.245], ["C", 0.5, 0.8333, 0.245], ["C", 0.5, 0.3333, 0.245], ["C", 0.6667, 0.6667, 0.245], ["C", 0.8333, 0.0, 0.245], ["C", 0.6667, 0.1667, 0.245], ["C", 0.8333, 0.5, 0.245], ["C", 0.0, 0.8333, 0.245], ["C", 0.0, 0.3333, 0.245], ["H", 0.1667, 0.6667, 0.2695], ["H", 0.3333, 0.0, 0.2695], ["H", 0.1667, 0.1667, 0.2695], ["H", 0.3333, 0.5, 0.2695], ["H", 0.5, 0.8333, 0.2695], ["H", 0.5, 0.3333, 0.2695], ["H", 0.6667, 0.6667, 0.2695], ["H", 0.8333, 0.0, 0.2695], ["H", 0.6667, 0.1667, 0.2695], ["H", 0.8333, 0.5, 0.2695], ["H", 0.0, 0.8333, 0.2695], ["H", 0.0, 0.3333, 0.2695], ["Sc", 0.9767, 0.9781, 0.8699], ["Sc", 0.1654, 0.3407, 0.8725], ["O", 0.6577, 0.3216, 0.6635], ["O", 0.3229, 0.1688, 0.9624], ["O", 0.6705, 0.8386, 0.9626], ["O", 0.4328, 0.2543, 0.8], ["O", 0.1787, 0.9983, 0.8516], ["O", 0.349, 0.6782, 0.6657], ["Ta", 0.1428, 0.3067, 0.7551], ["O", 0.548, 0.6725, 0.7197], ["O", 0.5783, 0.7902, 0.7727], ["Sc", 0.323, 0.0104, 0.8144], ["O", 0.7703, 0.0365, 0.7919], ["Sc", 0.8721, 0.0418, 0.6961], ["O", 0.0039, 0.6346, 0.8525], ["O", 0.01, 0.35, 0.7806], ["Sc", 0.6792, 0.8112, 0.8145], ["O", 0.1617, 0.6879, 0.911], ["O", 0.8528, 0.8226, 0.8399], ["O", 0.1027, 0.4576, 0.8406], ["O", 0.5023, 0.5027, 0.9632], ["O", 0.9077, 0.9108, 0.7276], ["Sc", 0.7228, 0.7309, 0.7458], ["Ta", 0.1384, 0.6259, 0.8184], ["O", 0.482, 0.1211, 0.85], ["O", 0.3139, 0.442, 0.7801], ["O", 0.4953, 0.0071, 0.9625], ["Sc", 0.582, 0.9748, 0.7586], ["O", 0.1619, 0.8436, 0.665], ["O", 0.9983, 0.2291, 0.7225], ["Sc", 0.1723, 0.0302, 0.9352], ["O", 0.8548, 0.9959, 0.9042], ["O", 0.5139, 0.629, 0.8342], ["O", 0.1639, 0.8465, 0.9615], ["O", 0.2511, 0.4593, 0.7234], ["O", 0.8146, 0.3665, 0.7134], ["O", 0.2429, 0.2037, 0.7374], ["O", 0.1513, 0.3431, 0.9597], ["Ta", 0.6752, 0.3306, 0.922], ["Sc", 0.0975, 0.0047, 0.754], ["Sc", 0.5915, 0.0342, 0.8714], ["O", 0.83, 0.6598, 0.6641], ["O", 0.002, 0.8379, 0.9057], ["Sc", 0.6867, 0.4857, 0.692], ["O", 0.6863, 0.8575, 0.6654], ["Sc", 0.787, 0.8195, 0.9315], ["O", 0.334, 0.3329, 0.8539], ["O", 0.5108, 0.325, 0.9058], ["O", 0.3193, 0.5217, 0.8991], ["O", 0.8328, 0.4979, 0.9076], ["Sc", 0.2006, 0.7724, 0.7507], ["Sc", 0.8736, 0.4929, 0.7504], ["O", 0.8364, 0.1726, 0.6655], ["Sc", 0.3319, 0.008, 0.6908], ["Sc", 0.3598, 0.8624, 0.9342], ["O", 0.1727, 0.3435, 0.6668], ["Sc", 0.8937, 0.4175, 0.8672], ["O", 0.4709, 0.8639, 0.8972], ["O", 0.6335, 0.9034, 0.8495], ["O", 0.6862, 0.0088, 0.7168], ["O", 0.5092, 0.4873, 0.6654], ["Sc", 0.3933, 0.6325, 0.7529], ["O", 0.2707, 0.8061, 0.8372], ["O", 0.4982, 0.9981, 0.6661], ["Sc", 0.8434, 0.6412, 0.8231], ["O", 0.6218, 0.6672, 0.9044], ["Sc", 0.163, 0.823, 0.8768], ["O", 0.3061, 0.997, 0.9061], ["Ta", 0.9245, 0.1933, 0.8098], ["O", 0.7147, 0.2123, 0.898], ["O", 0.4961, 0.0547, 0.7873], ["O", 0.8363, 0.1771, 0.962], ["O", 0.6689, 0.335, 0.964], ["O", 0.1748, 0.9126, 0.7815], ["Sc", 0.4927, 0.2489, 0.754], ["O", 0.3931, 0.8152, 0.7323], ["O", 0.6939, 0.3457, 0.7729], ["O", 0.8365, 0.6843, 0.9616], ["O", 0.1626, 0.905, 0.7214], ["O", 0.0075, 0.5198, 0.9615], ["Sc", 0.9816, 0.8067, 0.6932], ["O", 0.1602, 0.1682, 0.9013], ["Sc", 0.3407, 0.1667, 0.8757], ["Sc", 0.5133, 0.8065, 0.6926], ["O", 0.804, 0.2446, 0.8345], ["O", 0.9858, 0.6122, 0.7926], ["O", 0.0579, 0.1376, 0.7828], ["O", 0.9897, 0.9822, 0.6667], ["O", 0.4955, 0.1134, 0.7221], ["Sc", 0.6766, 0.1797, 0.6941], ["O", 0.9934, 0.01, 0.9605], ["O", 0.3316, 0.1728, 0.6672], ["O", 0.0755, 0.5842, 0.7308], ["O", 0.0181, 0.3529, 0.9017], ["O", 0.2613, 0.6696, 0.7842], ["Sc", 0.6297, 0.2644, 0.8153], ["O", 0.3247, 0.6769, 0.9609], ["O", 0.5214, 0.3928, 0.7216], ["O", 0.0098, 0.1612, 0.845], ["O", 0.7249, 0.4438, 0.8412], ["Sc", 0.4642, 0.4824, 0.921], ["Sc", 0.3448, 0.3608, 0.6955], ["Sc", 0.9893, 0.6739, 0.9353], ["O", 0.7324, 0.6666, 0.7882], ["Sc", 0.9655, 0.1733, 0.9314], ["O", 0.8268, 0.6316, 0.7251], ["Sc", 0.5087, 0.717, 0.8754], ["Sc", 0.1681, 0.5154, 0.9321], ["O", 0.0058, 0.5083, 0.6637], ["Sc", 0.4281, 0.4318, 0.8161], ["Sc", 0.0514, 0.4297, 0.6987]]}, "structure_after_r2scan": {"lattice_angstrom": [[9.228, 5.328, 0.0], [-9.228, 5.328, 0.0], [0.0, 0.0, 43.68]], "sites_fractional": [["Si", 0.0019, 0.4997, 0.628], ["Si", 0.1661, 0.8304, 0.6267], ["Si", 0.0005, 0.9945, 0.6284], ["Si", 0.1666, 0.3331, 0.6285], ["Si", 0.3366, 0.6665, 0.6288], ["Si", 0.3332, 0.1661, 0.628], ["Si", 0.4986, 0.497, 0.6269], ["Si", 0.6719, 0.8357, 0.6277], ["Si", 0.501, 0.9967, 0.6277], ["Si", 0.6672, 0.331, 0.6277], ["Si", 0.8323, 0.6636, 0.6259], ["Si", 0.8369, 0.1663, 0.628], ["C", 0.1693, 0.6659, 0.6135], ["C", 0.3347, 0.9996, 0.6138], ["C", 0.1663, 0.1647, 0.6143], ["C", 0.3331, 0.4986, 0.6135], ["C", 0.5029, 0.8329, 0.6134], ["C", 0.5003, 0.3309, 0.6132], ["C", 0.6657, 0.6655, 0.6133], ["C", 0.8375, 0.0007, 0.6133], ["C", 0.668, 0.1645, 0.614], ["C", 0.8334, 0.4973, 0.613], ["C", 0.9998, 0.8305, 0.6126], ["C", 0.001, 0.3325, 0.6135], ["Si", 0.1672, 0.6663, 0.5701], ["Si", 0.3337, 0.0001, 0.57], ["Si", 0.1663, 0.1663, 0.5704], ["Si", 0.333, 0.4998, 0.5701], ["Si", 0.5004, 0.8332, 0.5701], ["Si", 0.4999, 0.3326, 0.5699], ["Si", 0.666, 0.6665, 0.5698], ["Si", 0.8344, 0.0004, 0.57], ["Si", 0.667, 0.1662, 0.5702], ["Si", 0.8333, 0.4992, 0.5699], ["Si", 0.9998, 0.8329, 0.5696], ["Si", 0.0002, 0.3331, 0.5702], ["C", 0.1667, 0.5, 0.5555], ["C", 0.3333, 0.8333, 0.5555], ["C", 0.1667, 1.0, 0.5555], ["C", 0.3333, 0.3333, 0.5555], ["C", 0.5, 0.6667, 0.5555], ["C", 0.5, 0.1667, 0.5555], ["C", 0.6667, 0.5, 0.5555], ["C", 0.8333, 0.8333, 0.5555], ["C", 0.6667, 1.0, 0.5555], ["C", 0.8333, 0.3333, 0.5555], ["C", 0.0, 0.6667, 0.5555], ["C", 0.0, 0.1667, 0.5555], ["Si", 0.1667, 0.5, 0.5121], ["Si", 0.3333, 0.8333, 0.5121], ["Si", 0.1667, 1.0, 0.5121], ["Si", 0.3333, 0.3333, 0.5121], ["Si", 0.5, 0.6667, 0.5121], ["Si", 0.5, 0.1667, 0.5121], ["Si", 0.6667, 0.5, 0.5121], ["Si", 0.8333, 0.8333, 0.5121], ["Si", 0.6667, 1.0, 0.5121], ["Si", 0.8333, 0.3333, 0.5121], ["Si", 0.0, 0.6667, 0.5121], ["Si", 0.0, 0.1667, 0.5121], ["C", 0.1667, 0.6667, 0.4977], ["C", 0.3333, 0.0, 0.4977], ["C", 0.1667, 0.1667, 0.4977], ["C", 0.3333, 0.5, 0.4977], ["C", 0.5, 0.8333, 0.4977], ["C", 0.5, 0.3333, 0.4977], ["C", 0.6667, 0.6667, 0.4977], ["C", 0.8333, 0.0, 0.4977], ["C", 0.6667, 0.1667, 0.4977], ["C", 0.8333, 0.5, 0.4977], ["C", 0.0, 0.8333, 0.4977], ["C", 0.0, 0.3333, 0.4977], ["Si", 0.1667, 0.6667, 0.4544], ["Si", 0.3333, 0.0, 0.4544], ["Si", 0.1667, 0.1667, 0.4544], ["Si", 0.3333, 0.5, 0.4544], ["Si", 0.5, 0.8333, 0.4544], ["Si", 0.5, 0.3333, 0.4544], ["Si", 0.6667, 0.6667, 0.4544], ["Si", 0.8333, 0.0, 0.4544], ["Si", 0.6667, 0.1667, 0.4544], ["Si", 0.8333, 0.5, 0.4544], ["Si", 0.0, 0.8333, 0.4544], ["Si", 0.0, 0.3333, 0.4544], ["C", 1.0, 0.5, 0.4402], ["C", 0.1667, 0.8333, 0.4402], ["C", 0.0, 0.0, 0.4402], ["C", 0.1667, 0.3333, 0.4402], ["C", 0.3333, 0.6667, 0.4402], ["C", 0.3333, 0.1667, 0.4402], ["C", 0.5, 0.5, 0.4402], ["C", 0.6667, 0.8333, 0.4402], ["C", 0.5, 1.0, 0.4402], ["C", 0.6667, 0.3333, 0.4402], ["C", 0.8333, 0.6667, 0.4402], ["C", 0.8333, 0.1667, 0.4402], ["Si", 1.0, 0.5, 0.3968], ["Si", 0.1667, 0.8333, 0.3968], ["Si", 0.0, 0.0, 0.3968], ["Si", 0.1667, 0.3333, 0.3968], ["Si", 0.3333, 0.6667, 0.3968], ["Si", 0.3333, 0.1667, 0.3968], ["Si", 0.5, 0.5, 0.3968], ["Si", 0.6667, 0.8333, 0.3968], ["Si", 0.5, 1.0, 0.3968], ["Si", 0.6667, 0.3333, 0.3968], ["Si", 0.8333, 0.6667, 0.3968], ["Si", 0.8333, 0.1667, 0.3968], ["C", 0.1667, 0.6667, 0.3824], ["C", 0.3333, 0.0, 0.3824], ["C", 0.1667, 0.1667, 0.3824], ["C", 0.3333, 0.5, 0.3824], ["C", 0.5, 0.8333, 0.3824], ["C", 0.5, 0.3333, 0.3824], ["C", 0.6667, 0.6667, 0.3824], ["C", 0.8333, 0.0, 0.3824], ["C", 0.6667, 0.1667, 0.3824], ["C", 0.8333, 0.5, 0.3824], ["C", 0.0, 0.8333, 0.3824], ["C", 0.0, 0.3333, 0.3824], ["H", 0.1667, 0.6667, 0.3579], ["H", 0.3333, 0.0, 0.3579], ["H", 0.1667, 0.1667, 0.3579], ["H", 0.3333, 0.5, 0.3579], ["H", 0.5, 0.8333, 0.3579], ["H", 0.5, 0.3333, 0.3579], ["H", 0.6667, 0.6667, 0.3579], ["H", 0.8333, 0.0, 0.3579], ["H", 0.6667, 0.1667, 0.3579], ["H", 0.8333, 0.5, 0.3579], ["H", 0.0, 0.8333, 0.3579], ["H", 0.0, 0.3333, 0.3579], ["Si", 0.002, 0.5005, 0.0005], ["Si", 0.166, 0.8328, 0.0002], ["Si", 0.9976, 0.0009, 0.9992], ["Si", 0.1614, 0.3301, 0.9989], ["Si", 0.3327, 0.6665, 0.9997], ["Si", 0.3308, 0.1666, 0.9993], ["Si", 0.4977, 0.4993, 0.0001], ["Si", 0.6657, 0.8336, 0.9986], ["Si", 0.5011, 0.005, 0.9982], ["Si", 0.6653, 0.3367, 0.0032], ["Si", 0.8322, 0.6673, 1.0], ["Si", 0.8287, 0.1708, 0.9984], ["C", 0.1671, 0.6677, 0.0146], ["C", 0.333, 0.0004, 0.0136], ["C", 0.1641, 0.1664, 0.0138], ["C", 0.3297, 0.4984, 0.0135], ["C", 0.4997, 0.8357, 0.0129], ["C", 0.4966, 0.333, 0.0149], ["C", 0.6656, 0.667, 0.014], ["C", 0.8317, 0.0033, 0.0128], ["C", 0.665, 0.168, 0.0145], ["C", 0.8354, 0.503, 0.0146], ["C", 0.9992, 0.8349, 0.0138], ["C", 0.9971, 0.3323, 0.014], ["Si", 0.167, 0.667, 0.0576], ["Si", 0.3335, 0.9999, 0.0572], ["Si", 0.166, 0.1666, 0.0572], ["Si", 0.3323, 0.4994, 0.0572], ["Si", 0.4999, 0.8338, 0.0568], ["Si", 0.4987, 0.3329, 0.0578], ["Si", 0.6665, 0.6667, 0.0573], ["Si", 0.8332, 0.001, 0.0569], ["Si", 0.6663, 0.166, 0.0577], ["Si", 0.8342, 0.501, 0.0579], ["Si", 0.9999, 0.8338, 0.0574], ["Si", 0.9993, 0.3326, 0.0574], ["C", 0.1667, 0.5, 0.0719], ["C", 0.3333, 0.8333, 0.0719], ["C", 0.1667, 1.0, 0.0719], ["C", 0.3333, 0.3333, 0.0719], ["C", 0.5, 0.6667, 0.0719], ["C", 0.5, 0.1667, 0.0719], ["C", 0.6667, 0.5, 0.0719], ["C", 0.8333, 0.8333, 0.0719], ["C", 0.6667, 1.0, 0.0719], ["C", 0.8333, 0.3333, 0.0719], ["C", 0.0, 0.6667, 0.0719], ["C", 0.0, 0.1667, 0.0719], ["Si", 0.1667, 0.5, 0.1153], ["Si", 0.3333, 0.8333, 0.1153], ["Si", 0.1667, 1.0, 0.1153], ["Si", 0.3333, 0.3333, 0.1153], ["Si", 0.5, 0.6667, 0.1153], ["Si", 0.5, 0.1667, 0.1153], ["Si", 0.6667, 0.5, 0.1153], ["Si", 0.8333, 0.8333, 0.1153], ["Si", 0.6667, 1.0, 0.1153], ["Si", 0.8333, 0.3333, 0.1153], ["Si", 0.0, 0.6667, 0.1153], ["Si", 0.0, 0.1667, 0.1153], ["C", 0.1667, 0.6667, 0.1297], ["C", 0.3333, 0.0, 0.1297], ["C", 0.1667, 0.1667, 0.1297], ["C", 0.3333, 0.5, 0.1297], ["C", 0.5, 0.8333, 0.1297], ["C", 0.5, 0.3333, 0.1297], ["C", 0.6667, 0.6667, 0.1297], ["C", 0.8333, 0.0, 0.1297], ["C", 0.6667, 0.1667, 0.1297], ["C", 0.8333, 0.5, 0.1297], ["C", 0.0, 0.8333, 0.1297], ["C", 0.0, 0.3333, 0.1297], ["Si", 0.1667, 0.6667, 0.1729], ["Si", 0.3333, 0.0, 0.1729], ["Si", 0.1667, 0.1667, 0.1729], ["Si", 0.3333, 0.5, 0.1729], ["Si", 0.5, 0.8333, 0.1729], ["Si", 0.5, 0.3333, 0.1729], ["Si", 0.6667, 0.6667, 0.1729], ["Si", 0.8333, 0.0, 0.1729], ["Si", 0.6667, 0.1667, 0.1729], ["Si", 0.8333, 0.5, 0.1729], ["Si", 0.0, 0.8333, 0.1729], ["Si", 0.0, 0.3333, 0.1729], ["C", 1.0, 0.5, 0.1872], ["C", 0.1667, 0.8333, 0.1872], ["C", 0.0, 0.0, 0.1872], ["C", 0.1667, 0.3333, 0.1872], ["C", 0.3333, 0.6667, 0.1872], ["C", 0.3333, 0.1667, 0.1872], ["C", 0.5, 0.5, 0.1872], ["C", 0.6667, 0.8333, 0.1872], ["C", 0.5, 1.0, 0.1872], ["C", 0.6667, 0.3333, 0.1872], ["C", 0.8333, 0.6667, 0.1872], ["C", 0.8333, 0.1667, 0.1872], ["Si", 1.0, 0.5, 0.2306], ["Si", 0.1667, 0.8333, 0.2306], ["Si", 0.0, 0.0, 0.2306], ["Si", 0.1667, 0.3333, 0.2306], ["Si", 0.3333, 0.6667, 0.2306], ["Si", 0.3333, 0.1667, 0.2306], ["Si", 0.5, 0.5, 0.2306], ["Si", 0.6667, 0.8333, 0.2306], ["Si", 0.5, 1.0, 0.2306], ["Si", 0.6667, 0.3333, 0.2306], ["Si", 0.8333, 0.6667, 0.2306], ["Si", 0.8333, 0.1667, 0.2306], ["C", 0.1667, 0.6667, 0.245], ["C", 0.3333, 0.0, 0.245], ["C", 0.1667, 0.1667, 0.245], ["C", 0.3333, 0.5, 0.245], ["C", 0.5, 0.8333, 0.245], ["C", 0.5, 0.3333, 0.245], ["C", 0.6667, 0.6667, 0.245], ["C", 0.8333, 0.0, 0.245], ["C", 0.6667, 0.1667, 0.245], ["C", 0.8333, 0.5, 0.245], ["C", 0.0, 0.8333, 0.245], ["C", 0.0, 0.3333, 0.245], ["H", 0.1667, 0.6667, 0.2695], ["H", 0.3333, 0.0, 0.2695], ["H", 0.1667, 0.1667, 0.2695], ["H", 0.3333, 0.5, 0.2695], ["H", 0.5, 0.8333, 0.2695], ["H", 0.5, 0.3333, 0.2695], ["H", 0.6667, 0.6667, 0.2695], ["H", 0.8333, 0.0, 0.2695], ["H", 0.6667, 0.1667, 0.2695], ["H", 0.8333, 0.5, 0.2695], ["H", 0.0, 0.8333, 0.2695], ["H", 0.0, 0.3333, 0.2695], ["Sc", 0.987, 0.9457, 0.8715], ["Sc", 0.179, 0.3064, 0.8748], ["O", 0.6639, 0.3276, 0.6657], ["O", 0.319, 0.1585, 0.9622], ["O", 0.6737, 0.8328, 0.9616], ["O", 0.4305, 0.2112, 0.8015], ["O", 0.1906, 0.9641, 0.8525], ["O", 0.3531, 0.6752, 0.6658], ["Ta", 0.1517, 0.2796, 0.755], ["O", 0.57, 0.6584, 0.7185], ["O", 0.5927, 0.7536, 0.7744], ["Sc", 0.3312, 0.9745, 0.8155], ["O", 0.7858, 0.9992, 0.7937], ["Sc", 0.8728, 0.0258, 0.6959], ["O", 0.0101, 0.5795, 0.8542], ["O", 0.0256, 0.32, 0.7818], ["Sc", 0.6966, 0.7715, 0.8163], ["O", 0.1651, 0.6598, 0.9126], ["O", 0.8688, 0.783, 0.8424], ["O", 0.1658, 0.4338, 0.8383], ["O", 0.4944, 0.4938, 0.9632], ["O", 0.9172, 0.8921, 0.727], ["Sc", 0.7412, 0.7162, 0.7465], ["Ta", 0.1521, 0.5834, 0.8186], ["O", 0.4932, 0.0835, 0.8506], ["O", 0.3347, 0.4084, 0.7784], ["O", 0.5081, 0.0176, 0.9601], ["Sc", 0.5991, 0.9422, 0.7614], ["O", 0.1634, 0.8388, 0.6642], ["O", 0.0127, 0.2031, 0.7221], ["Sc", 0.1727, 0.0038, 0.9361], ["O", 0.8603, 0.969, 0.9047], ["O", 0.5349, 0.5852, 0.8351], ["O", 0.1636, 0.8275, 0.9619], ["O", 0.2552, 0.4388, 0.7243], ["O", 0.8358, 0.3284, 0.7178], ["O", 0.2493, 0.1734, 0.737], ["O", 0.1414, 0.3201, 0.961], ["Ta", 0.682, 0.2539, 0.9302], ["Sc", 0.1056, 0.9746, 0.7546], ["Sc", 0.598, 0.9888, 0.8715], ["O", 0.8272, 0.6593, 0.6636], ["O", 0.0028, 0.8042, 0.9056], ["Sc", 0.667, 0.4949, 0.6905], ["O", 0.6876, 0.8516, 0.6651], ["Sc", 0.7844, 0.7926, 0.9321], ["O", 0.3539, 0.2993, 0.8586], ["O", 0.5259, 0.2607, 0.9109], ["O", 0.3348, 0.4822, 0.9024], ["O", 0.8257, 0.4322, 0.9132], ["Sc", 0.2154, 0.7476, 0.7504], ["Sc", 0.8748, 0.473, 0.7504], ["O", 0.8385, 0.1645, 0.6663], ["Sc", 0.3322, 0.0016, 0.6903], ["Sc", 0.3658, 0.8393, 0.9343], ["O", 0.1699, 0.3357, 0.6663], ["Sc", 0.8659, 0.3696, 0.8701], ["O", 0.4737, 0.822, 0.8982], ["O", 0.6421, 0.8559, 0.8512], ["O", 0.6879, 0.9935, 0.7177], ["O", 0.496, 0.4824, 0.6647], ["Sc", 0.4089, 0.6026, 0.7533], ["O", 0.2734, 0.7669, 0.8375], ["O", 0.4986, 0.9949, 0.6663], ["Sc", 0.8571, 0.6025, 0.8242], ["O", 0.632, 0.6281, 0.9055], ["Sc", 0.1614, 0.782, 0.8769], ["O", 0.3034, 0.9578, 0.9072], ["Ta", 0.9397, 0.1601, 0.8107], ["O", 0.7284, 0.1625, 0.8974], ["O", 0.5165, 0.0192, 0.7908], ["O", 0.8188, 0.1816, 0.9597], ["O", 0.6682, 0.342, 0.9659], ["O", 0.1889, 0.8835, 0.7812], ["Sc", 0.4842, 0.2377, 0.753], ["O", 0.4113, 0.7902, 0.7348], ["O", 0.6867, 0.3298, 0.7726], ["O", 0.8413, 0.6712, 0.9619], ["O", 0.1689, 0.8787, 0.7214], ["O", 0.0154, 0.5056, 0.9629], ["Sc", 0.9868, 0.7907, 0.6927], ["O", 0.1613, 0.1311, 0.9017], ["Sc", 0.3594, 0.1285, 0.8775], ["Sc", 0.5186, 0.7902, 0.6935], ["O", 0.8209, 0.2199, 0.833], ["O", 0.9918, 0.5661, 0.7943], ["O", 0.0735, 0.1106, 0.7835], ["O", 0.993, 0.9745, 0.6664], ["O", 0.4919, 0.1038, 0.722], ["Sc", 0.6767, 0.1695, 0.6953], ["O", 0.9948, 0.9988, 0.9606], ["O", 0.3304, 0.1661, 0.6666], ["O", 0.078, 0.5652, 0.7311], ["O", 0.0326, 0.326, 0.9025], ["O", 0.2711, 0.6358, 0.7836], ["Sc", 0.6345, 0.228, 0.8135], ["O", 0.3271, 0.6644, 0.9618], ["O", 0.5127, 0.3787, 0.7205], ["O", 0.0209, 0.1287, 0.8462], ["O", 0.7264, 0.4041, 0.8425], ["Sc", 0.4831, 0.4345, 0.9224], ["Sc", 0.3324, 0.3374, 0.6935], ["Sc", 0.9824, 0.6378, 0.9354], ["O", 0.7759, 0.658, 0.7876], ["Sc", 0.9578, 0.148, 0.9313], ["O", 0.8278, 0.6072, 0.7233], ["Sc", 0.5119, 0.6685, 0.8767], ["Sc", 0.1805, 0.4919, 0.9329], ["O", 0.0049, 0.5002, 0.6648], ["Sc", 0.4209, 0.3866, 0.8185], ["Sc", 0.0457, 0.4083, 0.6989]]}, "definitions": "The barrier for holes is the channel's valence edge less the insulator's, and that for electrons is the insulator's conduction edge less the channel's. By our own rule, the glass's valence edge passes over one filled level for every 20 anions, which in oxides usually puts it 0.2 to 0.7 eV under the highest, and with nitrogen can put it further. Its conduction edge passes over up to as many empty levels that are spread over fewer than ten atoms.", "notes_on_the_results": {"caveats": ["Half or more of this design's stacks partly crystallised, so its mean barriers aren't those of a wholly amorphous insulator."]}, "run_times": ["r²SCAN and HSE06 on the channel's crystal (8 atoms): 8 s on 16 vCPUs (Intel Xeon).", "melt, quench and vibrations of the glass with PET-MAD, 6 runs (104 atoms): 927 to 2,133 s each on 4 vCPUs (AMD EPYC, Intel Xeon).", "r²SCAN relaxation of the glass in the DFT code, 6 runs (104 atoms): 109 to 692 s each on 16 vCPUs (AMD EPYC, Intel Xeon).", "levels of the glass in the DFT code, once with HSE06 and twice with dielectric-dependent PBE0, 6 runs (104 atoms): 247 to 506 s each on 16 vCPUs (AMD EPYC, Intel Xeon).", "melt and quench of the insulator on the channel with PET-MAD, 10 runs (279 atoms): 641 to 1,990 s each on 16 vCPUs (AMD EPYC, Intel Xeon).", "r²SCAN relaxation of the stack in the DFT code, 10 runs (375 atoms): 210 to 721 s each on 16 vCPUs (Intel Xeon)."]}